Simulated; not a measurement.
{"formula": "ScNiPdAu", "space_group": "I-4m2", "property": "Bader charges", "method": {"name": "r²SCAN, with Bader's analysis of the density", "program": "our DFT code", "known_error": "In our tests on over 100 crystals, our DFT code's and VASP's mean charges of an element differed by 0.01 e in the median, and by about 0.3 e at most, in perchlorates, where our DFT code's match a calculation with all the electrons."}, "notes": ["A Bader charge is not an oxidation state: in a salt it's usually smaller, and in an alloy it also counts how the atoms share the space.", "Our own script averages the atoms' charges, and gives any maximum of the density on a bond between two like atoms of a non-metal or metalloid to those atoms.", "Electrons between the atoms, as in an electride, count as an atom's unless the density has a maximum there.", "The values leave out spin–orbit coupling."], "structure": {"cell": {"a": 4.008, "c": 7.672}, "sites": [["Sc", "2a", 0, 0, 0], ["Ni", "2c", 0, 0.5, 0.25], ["Pd", "2d", 0, 0.5, 0.75], ["Au", "2b", 0, 0, 0.5]], "relaxed_in": "r²SCAN", "starting_structure": "a calculated one from the Alexandria database"}, "values": {"mean_charges_e": {"Sc": 1.63, "Ni": -0.2, "Pd": -0.62, "Au": -0.81}, "mean_basin_volumes_Å3": {"Sc": 9.9, "Ni": 13.8, "Pd": 17.8, "Au": 20.1}}, "ground_state": {"method": "r²SCAN", "program": "our DFT code", "energy_above_hull_meV_per_atom": 110, "magnetic_order": "none"}, "run_times": {"this_property": ["Our DFT code, r²SCAN single point with Bader charges (4 atoms, 3,456 k-points): 67 s on 4 vCPUs (Intel Xeon)."]}}